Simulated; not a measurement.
{"formula": "RaCo2N2", "space_group": "I4/mcm", "property": "electric field gradients and quadrupole couplings", "method": {"name": "r²SCAN", "program": "dft", "known_error": "In our tests on 74 crystals, none a known magnet or with a U, 83 quadrupole couplings lay typically 10% from the measured ones, but small ones can be far off, and in four salts with nearly degenerate d orbitals Fe's Mössbauer splittings were mostly 1.6 to 3 times too large."}, "notes": ["The gradients are for atoms at rest. Vzz is the tensor's principal value of largest size. A coupling is the size of eQVzz/h, for the isotope's tabulated quadrupole moment Q (Stone, IAEA, INDC(NDS)-0833, 2021).", "We haven't compared a gradient at Ra with measurement, so the known error doesn't cover it.", "The gradients are those of the magnetic state, whose order, uneven filling of the orbitals or slight distortion can give a site a gradient or an asymmetry that the structure's symmetry forbids. Where it makes a site's atoms differ, the largest is given. An NQR line leaves out the hyperfine field of that order, which would split it.", "The values leave out spin–orbit coupling.", "The remaining notes are on the crystal's structure and ground state.", "Nearly all the compounds of Ra from which the hull is built are copies of like elements' compounds, so a missing competing phase is likelier than usual.", "r²SCAN puts the magnetic metals Cr, Fe and Co too low in energy beside many of their compounds, so this crystal's energy above the hull may be too high."], "caution": "Some of these results are doubtful; see the notes after them.", "structure": {"cell": {"a": 6.069, "c": 9.389}, "sites": [["Ra", "4a", 0, 0, 0.25], ["Co", "8h", 0.1317, 0.6317, 0], ["N", "8h", 0.336, 0.836, 0]], "relaxed_in": "r²SCAN", "starting_structure": "a guess, made by putting other elements into another crystal's structure, with its cell estimated from like compounds, by learned potentials and a fit to DFT's volumes"}, "values": {"sites": {"Ra": {"Vzz_1e21_V_per_m2": -19.7, "asymmetry": 0.05}, "Co": {"Vzz_1e21_V_per_m2": -3.42, "asymmetry": 0.28, "Vzz_axis": "at right angles to c (towards a neighbouring N)", "isotope": "59Co", "quadrupole_coupling_size_MHz": 34.8, "highest_NQR_line_MHz": 7.39}, "N": {"Vzz_1e21_V_per_m2": 2.66, "asymmetry": 0.94, "isotope": "14N", "quadrupole_coupling_size_MHz": 1.31, "highest_NQR_line_MHz": 1.29}}}, "ground_state": {"method": "r²SCAN", "program": "dft", "energy_above_hull_meV_per_atom": 22, "magnetic_order": "antiferromagnetic"}, "notes_on_the_results": {"notes": ["At Co, a coarser mesh of k-points changes the gradient by 10%.", "By Löwdin's projections, Co's d orbitals hold 7.69 electrons, and dxy + dx²−y² − (dxz + dyz)/2 − dz² is +0.40, with z along the axis of Vzz. These counts move charge from anions to cations, so they compare only between sites with like neighbours, and to about 0.03 electron. A positive imbalance makes Vzz more positive, but uneven p orbitals, which aren't counted, often outweigh it.", "At Ra and N, a coarser mesh of k-points may change the gradient by up to a quarter, or by 0.04 × 10²¹ V/m² where it is small.", "Where the asymmetry is near 1, Vzz's sign and axis say little.", "The remaining notes are on the crystal's structure and ground state.", "DFT often gives a metal weak moments that the real one lacks, so this one's may not be real.", "In its magnetic order, a distortion strains the crystal by up to 0.5% and shifts atoms by up to 0.03 Å, which is averaged out in the structure that is given."]}, "run_times": {"this_property": ["r²SCAN single point with electric field gradients, 2 runs (20 atoms, spin-polarised): 35 s (240 k-points) and 39 s (560 k-points) on 16 vCPUs (AMD EPYC).", "r²SCAN single point (20 atoms, 256 k-points, spin-polarised): 56 s on 16 vCPUs (AMD EPYC).", "Together these used 35 vCPU-minutes."]}}